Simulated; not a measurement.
{"formula": "Cu2Cl3", "space_group": "Cc", "property": "relaxed structure and formation energy", "method": {"name": "r²SCAN", "program": "dft", "known_error": "On oxides and halides in our tests, it missed measured formation enthalpies by 0.07 eV per atom and volumes by 1% on average. Its competing phases and elements may have used any of our builds. Put on one zero, their energies agreed within 0.13 meV per atom in nine of ten, but about one magnetic run in fifty ended in another state."}, "notes": ["A learned potential took the relaxation's first steps, and DFT finished it. No distortion of lower symmetry was looked for, except any that an order of spins or orbitals brings, so the crystal may be unstable against one.", "The hull is built from a list of measured and predicted phases of these elements, in the same method. Most of those were relaxed by a learned potential and then loosely by DFT, which in a few left the potential's cell as it was.", "In our tests the cohesive energies of 22 transition metals missed by 0.4 eV per atom on average, and a compound carries its elements' errors in proportion.", "The states at the Fermi level are averaged over about 0.1 eV.", "A label such as Cu1 counts that element's sites, in the structure's order.", "The formation energy is relative to fcc Cu and Cl₂ molecules.", "r²SCAN binds monovalent Cu in halides too weakly against divalent Cu and the metal, by 0.3 to 0.5 eV for each Cu atom in our tests against measurement. So it makes the real CuCl, CuBr and CuI unstable, and halides with less Cu too stable.", "Without a U, r²SCAN can turn an insulating oxide or halide with moments into a metal.", "r²SCAN can give a metal moments that are too large, or that the real one lacks, and can choose the wrong order."], "values": {"formation_energy_eV_per_atom": -0.685, "energy_above_hull_meV_per_atom": 27, "cohesive_energy_eV_per_atom": 3.02, "band_gap_eV": 0.0, "states_at_fermi_level_per_eV_per_atom": 0.71, "unenhanced_sommerfeld_coefficient_mJ_per_K2_per_mol_of_atoms": 1.68, "density_g_per_cm3": 3.51, "volume_Å3_per_atom": 22.11, "magnetic_order": "ferromagnetic", "kind_of_order_is_decided_in_this_method": true, "net_moment_μB_per_formula_unit": 1.0, "dimensions_of_bonding": 3, "is_polar": true, "nearest_neighbours_Å": {"Cu–Cl": 2.21}, "neighbours": {"Cu1": "4 Cl (1 at 2.22, 2 at 2.29 and 1 at 2.31 Å) [CuCl₄ tetrahedron, angles 104 to 113°]", "Cu2": "4 Cl at 2.21 to 2.32 Å [CuCl₄ tetrahedron, angles 106 to 118°]", "Cl1": "3 Cu (2 at 2.29 and 1 at 2.32 Å)", "Cl2": "2 Cu at 2.21 and 2.22 Å (107° apart)", "Cl3": "3 Cu (1 at 2.27 and 2 at 2.31 Å)"}, "shortest_distances_of_other_pairs_Å": {"Cu–Cu": 3.56}, "lowest_mixture_of_other_formulas": [{"formula": "Cu3Cl4", "space_group": "I-42m", "share_of_atoms": 0.7, "formation_energy_eV_per_atom": -0.693, "structure_is_from": "OQMD"}, {"formula": "CuCl2", "space_group": "C2/m", "share_of_atoms": 0.3, "formation_energy_eV_per_atom": -0.755, "structure_is_from": "the Materials Project"}], "energy_above_that_mixture_meV_per_atom": 27}, "structure": {"cell": {"a": 6.509, "b": 11.19, "c": 6.438, "beta": 109.46}, "sites": [["Cu", "4a", 0, 0.08, 0], ["Cu", "4a", 0.0325, 0.2582, 0.5116], ["Cl", "4a", 0.1359, 0.084, 0.377], ["Cl", "4a", 0.139, 0.4158, 0.3674], ["Cl", "4a", 0.1564, 0.2405, 0.8849]], "relaxed_in": "r²SCAN", "before_relaxation": {"source": "a calculated one from the Alexandria database", "space_group": "Cc", "cell": {"a": 6.633, "b": 11.517, "c": 6.505, "beta": 109.62}, "sites": [["Cu", "4a", 0, 0.0811, 0], ["Cu", "4a", 0.028, 0.2555, 0.5089], ["Cl", "4a", 0.1236, 0.0827, 0.3763], ["Cl", "4a", 0.143, 0.4079, 0.3696], ["Cl", "4a", 0.1549, 0.2373, 0.8817]]}}, "notes_on_the_results": {"notes": ["Through its 4 Cl, each Cu shares corners with 7 Cu (Cu–Cl–Cu 107 to 115°).", "Another structure of this formula, one from OQMD in space group Imm2, is level with the crystal, and has nearly the same volume."]}, "run_times": {"relaxation_and_ground_state": ["The learned potential PET-MAD, first guess at the structure, which DFT may not use (10 atoms): 15 s on 4 vCPUs (AMD EPYC).", "r²SCAN single point, 4 runs (10 atoms): from 26 s (5×5×5 k-mesh, light settings) to 70 s (5×5×5 k-mesh, spin-polarised, light settings) on 4 vCPUs (Intel Xeon), summing to 3.1 min.", "r²SCAN single point, 13 runs (spin-polarised): from 10 s (10 atoms, 180 k-points, light settings) to 64 s (20 atoms, 240 k-points) on 16 vCPUs, summing to 6.3 min.", "r²SCAN relaxation, 3 runs (spin-polarised, 6 steps): from 25 s (10 atoms, 192 k-points) to 4.0 min (20 atoms, 240 k-points) on 16 vCPUs, summing to 6.0 min.", "r²SCAN single point with band energies, 2 runs (10 atoms, 480 k-points, spin-polarised): 36 s (bands at 5 k-points) and 41 s (bands at 282 k-points) on 16 vCPUs (AMD EPYC).", "Together these used 3.8 vCPU-hours."]}}